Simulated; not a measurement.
{"formula": "Mo3Se4S2", "space_group": "P3m1", "property": "point defect", "of": {"defect": "S vacancy", "site": ["S", "1b", "1/3", "2/3", 0.2729]}, "method": {"name": "r²SCAN+rVV10 supercell at one k-point, searched from several starting structures in PBEsol, corrected for its size, and set against HSE06's band edges", "program": "VASP 6.6.1, with our DFT code for the band edges and the permittivity, and pydefect 0.10.1 for the correction", "known_error": "Seven anion vacancies' levels were 0.6 eV from measured ones on average; formation energies were 0.5 eV off for Schottky and Frenkel pairs, nearly all in halides, and a like calculation of neutral oxygen vacancies was 0.8 eV off."}, "notes": ["Charges from +2 to −2 were calculated, in a supercell of 81 atoms whose images lie 9.8 Å apart. There, at one mean-value k-point, away from Γ, VASP relaxed ten defect structures with PBEsol, and then, with r²SCAN+rVV10, the best at each charge that the defect held. A relaxation stops, often at its first step in the second functional, once it is predicted to gain under 4 meV more in the first or 8 meV in the second, and that gain is counted. One that runs out of steps may have up to 50 meV left. The size correction (after Kumagai and Oba) uses a static permittivity taken as 5.6 to 15.5 by axis. In our DFT code's perturbation theory with r²SCAN a polar vibration is too near zero in frequency to fix the permittivity, and that vibration is taken as real and very soft. Of two sites it is on the one that is lowest at a charge of +2, by 0.01 eV in PBEsol. Its other charges were started only there, and on another site its levels may differ."], "caution": "Some of these results are doubtful; see the notes after them.", "values": {"host_band_gap_eV": 0.86, "stable_charges": [0, -1], "transition_levels": [{"charges": "0/-1", "above_valence_band_eV": 0.71, "below_conduction_band_eV": 0.15}], "formation_energy_with_fermi_level_at_valence_band_top_eV": {"0": 1.92, "-1": 2.63, "-2": 4.11}, "formation_energy_with_fermi_level_in_mid_gap_eV": 1.92, "growth_for_these_energies": {"favours_the_defect": "most", "chemical_potentials_from_elements_at_0_K_eV": {"S": -1.49}, "in_equilibrium_with": ["the phases into which the crystal would decompose, in its place", "elemental Mo", "solid MoS₂ from the Materials Project"]}, "opposite_growth": {"chemical_potentials_from_elements_at_0_K_eV": {"S": -0.36}, "in_equilibrium_with": ["the phases into which the crystal would decompose, in its place", "elemental Se", "solid MoS₂ from the Materials Project", "solid MoSe₂ from the Materials Project"], "adds_to_formation_energy_eV": 1.13}, "unpaired_electrons": {"0": 0, "-1": 1}}, "structure": {"cell": {"a": 3.258, "c": 19.924}, "sites": [["Mo", "1a", 0, 0, 0], ["Mo", "1a", 0, 0, 0.3496], ["Mo", "1b", "1/3", "2/3", 0.6691], ["Se", "1a", 0, 0, 0.5852], ["Se", "1a", 0, 0, 0.7532], ["Se", "1b", "1/3", "2/3", 0.084], ["Se", "1b", "1/3", "2/3", 0.916], ["S", "1b", "1/3", "2/3", 0.2729], ["S", "1b", "1/3", "2/3", 0.4265]], "relaxed_in": "r²SCAN+rVV10", "starting_structure": "a calculated one from the Alexandria database"}, "ground_state": {"method": "r²SCAN+rVV10", "program": "our DFT code", "energy_above_hull_meV_per_atom": 20, "magnetic_order": "none"}, "notes_on_the_results": {"notes": ["Aligned by the mean electrostatic potential, HSE06's valence-band top lies 0.23 eV below r²SCAN+rVV10's, and its conduction-band bottom 0.05 eV above r²SCAN+rVV10's, whose gap is 0.58 eV with the supercell's settings. Unless it is said below, a deep level stays put while those edges move, so its depth changes by that edge's shift.", "At a charge of 0, its 3 nearest Mo (at first 2.42 Å away) move by under 0.05 Å on average. At a charge of −1, with one unpaired electron and 87% of the atoms' spin on three Mo, its 3 nearest Mo (at first 2.42 Å away) move by under 0.05 Å on average.", "These energies put the crystal 19 meV per atom above its competing phases of other formulas, which is within the functional's error, so it is taken as level with them, which narrows the chemical potentials' range or fixes them.", "At a charge of −2, where it isn't stable, the last carriers may be the band's own, which only so small a cell holds near the defect.", "The remaining notes are on the crystal's structure and ground state.", "The crystal lies 20 meV per atom above another structure of this formula, one from our own calculations in space group Cmcm.", "At its size, the gap in r²SCAN+rVV10 is typically 20 to 40% too narrow, by our tests, and can be under half the real one."]}, "run_times": {"this_property": ["Our DFT code, r²SCAN single point, 2 runs (9 atoms): 12 s (98 k-points) and 15 s (288 k-points) on 4 vCPUs (AMD EPYC).", "Our DFT code, r²SCAN single point with band energies, 3 runs (9 atoms, 144 k-points): from 11 s (bands at 9 k-points) to 27 s (bands at 105 k-points) on 4 vCPUs (AMD EPYC), summing to 55 s.", "Our DFT code, HSE06 single point with band energies (9 atoms, 144 k-points, bands at 2 k-points): 2.6 min on 16 vCPUs (Intel Xeon).", "Our DFT code, HSE06 single point (9 atoms, 144 k-points): 35 s on 16 vCPUs (AMD EPYC).", "Our DFT code, r²SCAN single point with band energies (9 atoms, 144 k-points, bands at 4 k-points): 8 s on 4 vCPUs (Intel Xeon).", "Our DFT code, r²SCAN DFPT Γ-point phonons, permittivity and Born charges with their ground state (9 atoms, 288 k-points, further k-points of its own for the field's response): 38 s on 16 vCPUs (AMD EPYC).", "pydefect, finite-size charge corrections, 10 runs: 2 to 4 s each on 4 vCPUs, summing to 31 s.", "Its runs, timed or not, include those on the perfect crystal, and any on an element, but not those behind its hull of competing phases."]}}